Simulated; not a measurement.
{"title": "H₂O breaking the last Si–C back bond of (*C)Si(OH)₃, with a second H₂O as the proton's relay, on 4H-SiC(0001), with one H on each top Si atom (after 2 H₂O)", "sort": "cleavage of the last back bond", "process": "chemical etching, by neutral molecules or atoms in a vacuum, with no ions, light or solvent", "equation": "(*C)Si(OH)₃ + H₂O(g) + H₂O(g) → *CH + H₂O(g) + Si(OH)₄(g)", "notation": "A star marks an atom that is bound to the rest of the solid, a dot a dangling bond, and (g) one molecule or atom in the gas.", "surface": "4H-SiC(0001), with one H on each top Si atom. On the reacting Si atom, OH took the place of H. The surface had already been through (*C)₃Si(OH) + H₂O(g) → (*C)₂Si(OH)₂ + *CH. Then came (*C)₂Si(OH)₂ + H₂O(g) → (*C)Si(OH)₃ + *CH. Each earlier step gave the lowest such product that a search found, whatever its barrier.", "molecules": ["H₂O, water"], "series": [{"series": "A molecule breaks one of a surface atom's bonds (the etchant: H₂O; the surface: 4H-SiC(0001), with one H on each top Si atom; the site: 1; the bond: to *C (a back bond); the atom's end groups: (OH)₃; the atom's bonds to the solid: 1; the earlier steps: 2 × H₂O)", "what_changes": "the proton's relay", "here": "H₂O"}, {"series": "A molecule breaks one of a surface atom's bonds (the etchant: H₂O; the proton's relay: H₂O; the atom's end groups: (OH)₃; the atom's bonds to the solid: 1; the earlier steps: 2 × H₂O; the kind of bond: one to the solid)", "what_changes": "the surface and its site", "here": "4H-SiC(0001), with one H on each top Si atom; site 1; (*C)Si(OH)₃; bond to *C (a back bond)"}, {"series": "A molecule breaks one of a surface atom's bonds (the etchant: H₂O; the proton's relay: H₂O; the surface: 4H-SiC(0001), with one H on each top Si atom; the site: 1; the atom's end groups at first: (OH); the kind of bond: one to the solid; the earlier steps' gas: H₂O)", "what_changes": "the number of earlier steps on that atom", "here": "2, (*C)Si(OH)₃, bond to *C (a back bond)"}], "method": {"slab": "The slab was cut from the bulk crystal, with 4 bilayers and an H-capped back. The lowest bilayer and its H are held. For this record DFT relaxed all but the 36 held atoms of the slab's 127 (Si₄₈C₄₈H₂₈O₃), in a periodic cell of 10.65 by 10.65 Å at 120° (0.98 nm²) that is 27.5 Å high. The cell's sides and the held atoms' places were set beforehand, with our DFT code, another plane-wave PAW code.", "dft": "Plane-wave PAW DFT in VASP 6.6.1, with a cutoff of 500 eV, the Γ point alone, Gaussian smearing of 0.01 eV and a dipole correction. Each gas is one molecule in a box, at the same cutoff. The PAW datasets are VASP's C_GW_new, H_GW, O_GW_new and Si, whose projectors are applied in real space on slabs. Structures were converged on r²SCAN+rVV10's own forces, to 0.03 eV/Å unless a doubt says otherwise, by our optimiser, in which a learned potential only chooses the next point. Each energy is then a single point from a fresh start, with its total moment held at a whole number. Where a closed shell on a slab had orbitals that polarise easily, or a narrow gap, a start with opposed moments was tried too, and a triplet if that won, if the gap was narrow or, in r²SCAN+rVV10, if one atom had filled and empty levels close together. A molecule with a small gap was tried at other total moments. Other methods began from r²SCAN+rVV10's moments, and on a slab kept an open shell's total. The lowest state is given, and that search can miss a lower one. The values in HSE06-D3(BJ), rev-vdW-DF2 and RPBE are such single points on r²SCAN+rVV10's structures, and not those methods' own minima or saddles. RPBE has no dispersion term, so can put a state that dispersion binds, as it does a large adsorbed molecule, far too high. Short launches in RPBE start each run, seed its spins, and print the charges of r²SCAN+rVV10's orbitals, which they then hold still. Their energies and forces, of which VASP can warn, aren't used. HSE06's exact exchange is on VASP's coarser grid (PRECFOCK = Fast), which by an estimate puts about 1% of such cases off by 0.02 to 0.05 eV, or over 10% of a small value.", "search": "Paths were searched with the potential PET-MAD (PET-MAD-S 1.6, learned from r²SCAN without spin), with D3(BJ) added. From 1 choice of reacting atoms it relaxed 179 poses with the bonds half made, tried to climb from 26 of them to saddles, and drove the bonds from 42 other starts, and found 3 paths, repeats included. 3 of the lowest paths were then tried in DFT. The record gives one that runs downhill from the gas if there is one, and otherwise the lowest, preferring those without side reactions. Each saddle has a negative curvature in DFT, and was followed down on both sides. A lower path, or another reaction altogether, may exist. Any barrier between the gas and the path's start wasn't searched for in DFT. Beside those counts, a second search from 40 new starts, with another learned potential, offered DFT no further path. The lowest product was also sought by a second search, from new starts. Adsorbed forms were then sought again, by 236 relaxations on PET-MAD, this time also keeping those in which a proton passes to a base. DFT relaxed none of the new forms.", "zero_point_terms": "They are harmonic, from the vibrations of 19 atoms at and around the reacting bonds, with all the others held. DFT's are from central differences of 0.03 Å, which soften the turning of an X–H, so that a free H₂'s or HF's reads up to about 200i cm⁻¹. "}, "known_errors": ["Where 17 saddles from the same search were set against experiments, mostly for small molecules on silicon and metals, r²SCAN+rVV10's energy from the gas was off by 0.38 eV on average (70% of their mean size), and too low in 16. Against seven measured activation energies of eliminations from silanes, halodisilanes and germanes in the gas, r²SCAN+rVV10 with zero-point terms was off by 0.18 eV on average (8%), and missed our mark on the changes between like reactions (0.28 eV off, or about 100% of their mean size). On those molecules ωB97M-V (7%) and CCSD(T) (5%) met our marks. The highest step of one atom's removal didn't predict the measured activation energies of eight whole etches of Si and SiO₂, and missed our mark. Three of those, all by halogens or their atoms, had a stage for which no path to a stable product was found, and the other five were off by 0.8 eV on average (about 80%). These checks, and any counts of repeated searches, are from calculations in our DFT code, another code. The quickest 26 of 28 steps that were searched afresh in both codes had the same sort of outcome, though in one a search found only a part of the path. Their r²SCAN+rVV10 barriers and other energies differed by a mean 0.018 eV (under 2%), and by at most 0.05 eV but for two reaction energies (0.13 and 0.28 eV), whose searches probably found different products. The other 2 weren't compared.", "In a random 44 steps with a whole barrier, a harder search from another seed moved that by a mean 0.04 eV (3%), and lowered no highest saddle by over 0.05 eV, but in two it found only a barrier 0.3 or 0.5 eV (5 or 48%) higher. Of eight with a partial or stray path, it lowered one by 1.05 eV (75% of those barriers' mean). Of 11 with no barrier, it gave a saddle in one. ", "Energies are electronic ones, extrapolated to no smearing, with no zero-point, thermal or entropy terms and no spin–orbit coupling. They hold for this slab and coverage, and the slab's size wasn't varied for this case.", "A lower adsorbed form may still lie nearby. ", "A surface that earlier steps prepared may not be in its lowest form. ", "An earlier step can leave the site far uphill, by up to 4 eV on diamond and SiC and about 1 eV on H-ended (110) faces of Si and Ge. The next step can relieve that strain, which may then be half or more of its reaction energy.", "The earlier steps leave the group in a pit, where its neighbours' new atoms can press on it, and its leaving relieves that strain. "], "doubts": ["Some of these results are doubtful; see the notes after them."], "reacting_bonds": {"mechanism_searched": "The reacting Si atom gains OH, and the C atom from which it parts gains H. The proton goes by way of a second H₂O, which takes it and gives up one of its own.", "site_and_mechanism": "by a relay", "bonds_to_form": ["Si85–O128", "O131–H129", "C82–H132"], "bonds_to_break": ["O128–H129", "O131–H132", "Si85–C82"]}, "outcome": "Two saddles were found on the path.", "values": [{"quantity": "barrier, with further reactions", "definition": "The energy of saddle 1 less that of the adsorbed complex. It's the path's largest rise from a minimum to a later saddle. The path itself starts 0.07 eV above the latter, and no barrier between those two was calculated. Another of the path's saddles or minima, which is less sure or has reacted further, would give 2.14 eV in RPBE. It isn't that of the equation as written, since other bonds have changed too (in saddle 1, Si70–C82 parted or parting).", "eV": {"r²SCAN+rVV10": 2.14, "HSE06-D3(BJ)": 2.56, "rev-vdW-DF2": 1.97, "RPBE": 1.72}, "agreement": "The slab's 3 methods with dispersion span 0.59 eV, or 28% of r²SCAN+rVV10's value.", "zero_point_term_to_add_eV": {"r²SCAN+rVV10": -0.15}}, {"quantity": "saddle's energy from the gas, with further reactions", "definition": "The energy of saddle 1 less that of the reactants apart. It's negative where the saddle lies below the gas's level. Another of the path's saddles or minima, which is less sure or has reacted further, would give 1.66 eV in RPBE. It isn't that of the equation as written, since other bonds have changed too (in saddle 1, Si70–C82 parted or parting).", "eV": {"r²SCAN+rVV10": 0.97, "HSE06-D3(BJ)": 1.46, "rev-vdW-DF2": 0.88, "RPBE": 1.25}, "agreement": "The slab's 3 methods with dispersion agree on the sign, and span 0.58 eV, or 60% of r²SCAN+rVV10's value. RPBE, without dispersion, has the same sign as r²SCAN+rVV10.", "zero_point_term_to_add_eV": {"r²SCAN+rVV10": 0.04}}, {"quantity": "reverse barrier, with further reactions", "definition": "The energy of saddle 1 less that of the path's end. It's the largest such rise on the way back from the path's end. Another of the path's saddles or minima, which is less sure or has reacted further, would give 5.34 eV in RPBE. It isn't that of the equation as written, since other bonds have changed too (in saddle 1, Si70–C82 parted or parting).", "eV": {"r²SCAN+rVV10": 4.86, "HSE06-D3(BJ)": 5.06, "rev-vdW-DF2": 4.51, "RPBE": 4.93}, "agreement": "The slab's 3 methods with dispersion span 0.55 eV, or 11% of r²SCAN+rVV10's value.", "zero_point_term_to_add_eV": {"r²SCAN+rVV10": -0.11}}, {"quantity": "largest rise, with further reactions", "definition": "Each method's own largest rise from one state to a later one, between the reactants and the products, among the states that it calculated. In r²SCAN+rVV10 it's from the adsorbed complex to saddle 1. It isn't that of the equation as written, since other bonds have changed too (in saddle 1, Si70–C82 parted or parting).", "eV": {"r²SCAN+rVV10": 2.14, "HSE06-D3(BJ)": 2.56, "rev-vdW-DF2": 1.97, "RPBE": 2.14}, "agreement": "The slab's 3 methods with dispersion span 0.59 eV, or 28% of r²SCAN+rVV10's value.", "zero_point_term_to_add_eV": {"r²SCAN+rVV10": -0.15}}, {"quantity": "adsorption energy", "definition": "The energy of the adsorbed complex less that of the reactants apart. It's negative where the gas binds, before it reacts. Only places near the reacting sites were searched.", "eV": {"r²SCAN+rVV10": -1.17, "HSE06-D3(BJ)": -1.1, "rev-vdW-DF2": -1.09, "RPBE": -0.48}, "agreement": "The slab's 3 methods with dispersion agree on the sign, and span 0.08 eV, or 7% of r²SCAN+rVV10's value. RPBE, without dispersion, has the same sign as r²SCAN+rVV10.", "zero_point_term_to_add_eV": {"r²SCAN+rVV10": 0.2}}, {"quantity": "reaction energy", "definition": "The energy of the products apart less that of the reactants apart. It's negative where the step releases energy. The surface after was relaxed from this path's end, and may not be in its lowest form.", "eV": {"r²SCAN+rVV10": -2.89, "HSE06-D3(BJ)": -2.64, "rev-vdW-DF2": -2.75, "RPBE": -3.67}, "agreement": "The slab's 3 methods with dispersion agree on the sign, and span 0.25 eV, or 9% of r²SCAN+rVV10's value. RPBE, without dispersion, has the same sign as r²SCAN+rVV10.", "zero_point_term_to_add_eV": {"r²SCAN+rVV10": 0.05}}, {"quantity": "reaction energy before anything leaves", "definition": "The energy of the path's end less that of the reactants apart.", "eV": {"r²SCAN+rVV10": -3.9, "HSE06-D3(BJ)": -3.6, "rev-vdW-DF2": -3.64, "RPBE": -3.68}, "agreement": "The slab's 3 methods with dispersion agree on the sign, and span 0.30 eV, or 8% of r²SCAN+rVV10's value. RPBE, without dispersion, has the same sign as r²SCAN+rVV10.", "zero_point_term_to_add_eV": {"r²SCAN+rVV10": 0.16}}, {"quantity": "desorption energy of what leaves", "definition": "The energy of the products apart less that of the path's end. It includes the surface's relaxation afterwards, and no barrier to it was searched for.", "eV": {"r²SCAN+rVV10": 1.0, "HSE06-D3(BJ)": 0.96, "rev-vdW-DF2": 0.89, "RPBE": 0.01}, "agreement": "The slab's 3 methods with dispersion agree on the sign, and span 0.11 eV, or 11% of r²SCAN+rVV10's value.", "zero_point_term_to_add_eV": {"r²SCAN+rVV10": -0.11}}], "notes": ["Where two minima follow each other on the path, the saddle between them wasn't located. They can differ in conformation or in bonding.", "A separate search over sites and conformers found no product of this equation alone that lies more than 0.05 eV below this path's.", "No rate is given, since the barrier or the vibrations that were calculated don't support one."], "states": {"about": "All of these are r²SCAN+rVV10's, unless a key names another method. An atom's number is its place in the cell, and a bonded neighbour is any atom within about 1.3 times the sum of the covalent radii, which at a saddle can be a mere contact. Energies count from the surface before the step, with any arriving gas far away. An imaginary wavenumber is from DFT's curvature along a direction that the optimiser's model gave, so its size is roughly a lower limit. Stiff vibrations are the harmonic ones above 1300 cm⁻¹, of the atoms around the reacting bonds alone. A slab's gap and edges are those of the whole thin slab at its k-points, surface states and underside included, so they aren't the material's own. Where a molecule has no bound empty level, its LUMO is a state of its box. The dipole is the whole cell's, and is positive where its positive end is on top. Bader's charges are from VASP's smooth valence density, in basins that critic2 found, and in tests lay up to 0.23 e from those of our DFT code (about 6% of Si's, and 10% of H's). ", "in_order": [{"state": "the surface before the step", "is": "a minimum", "lengths_Å": {"Si85–C82": 1.94}, "stiff_vibrations_per_cm": [2160, 2206, 3826, 3828, 3830], "bonded_neighbours_Å": {"C82": "Si96 1.88, Si94 1.88, Si85 1.94, Si70 2.14", "Si85": "O125 1.63, O122 1.63, O120 1.64, C82 1.94"}, "bader_charges_e": {"C82": -2.66, "Si85": 3.1}, "gap_eV": {"r²SCAN+rVV10": 2.81, "HSE06-D3(BJ)": 3.42}, "band_edges_from_the_vacuum_eV": {"r²SCAN+rVV10": {"highest_filled": -5.64, "lowest_empty": -2.83}, "HSE06-D3(BJ)": {"highest_filled": -6.05, "lowest_empty": -2.63}}, "dipole_e_Å": -0.78}, {"state": "the first arriving gas", "is": "a molecule of H₂O", "lengths_Å": {"O128–H129": 0.96}, "stiff_vibrations_per_cm": [1629, 3778, 3882], "bonded_neighbours_Å": {"O128": "H129 0.96, H130 0.96", "H129": "O128 0.96"}, "bader_charges_e": {"O128": -1.25, "H129": 0.62}, "homo_lumo_gap_eV": {"r²SCAN+rVV10": 7.19, "HSE06-D3(BJ)": 7.95}}, {"state": "the second arriving gas", "is": "a molecule of H₂O", "lengths_Å": {"O131–H132": 0.96}, "stiff_vibrations_per_cm": [1629, 3778, 3882], "bonded_neighbours_Å": {"O131": "H132 0.96, H133 0.96", "H132": "O131 0.96"}, "bader_charges_e": {"O131": -1.25, "H132": 0.62}, "homo_lumo_gap_eV": {"r²SCAN+rVV10": 7.19, "HSE06-D3(BJ)": 7.95}}, {"state": "the adsorbed complex", "is": "a minimum off the path, the lowest that was found with the gas whole, which may lie at another site", "energy_eV": -1.17, "lengths_Å": {"O131–H129": 1.73, "O128–H129": 0.99, "O131–H132": 0.96, "O128–H124": 1.59, "H133–O120": 1.85}, "bonded_neighbours_Å": {"O120": "H121 0.96, Si85 1.66", "H124": "O122 1.01", "O128": "H130 0.96, H129 0.99", "H129": "O128 0.99", "O131": "H132 0.96, H133 0.98", "H132": "O131 0.96", "H133": "O131 0.98"}, "bader_charges_e": {"O120": -1.47, "H124": 0.69, "O128": -1.3, "H129": 0.68, "O131": -1.27, "H132": 0.62, "H133": 0.66, "sum over the atoms from the gas": 0.02}, "gap_eV": {"r²SCAN+rVV10": 2.81, "HSE06-D3(BJ)": 3.41}, "dipole_e_Å": -1.02}, {"state": "the path's start", "is": "a minimum", "energy_eV": -1.1, "lengths_Å": {"Si85–O128": 3.69, "O131–H129": 1.74, "C82–H132": 5.88, "O128–H129": 0.99, "O131–H132": 0.96, "Si85–C82": 1.95}}, {"state": "saddle 1", "is": "a saddle", "energy_eV": 0.97, "lengths_Å": {"Si85–O128": 3.64, "O131–H129": 1.63, "C82–H132": 1.32, "O128–H129": 1.0, "O131–H132": 1.36, "Si85–C82": 1.92}, "angles_deg": {"H129–O128–Si85": 62, "C82–Si85–O128": 102, "O128–H129–O131": 163, "H132–O131–H129": 124, "O131–H132–C82": 169, "Si85–C82–H132": 80}, "imaginary_wavenumber_per_cm": 1106, "bonded_neighbours_Å": {"C82": "H132 1.32, Si94 1.86, Si96 1.87, Si85 1.92", "Si85": "O122 1.61, O120 1.64, O125 1.65, C82 1.92", "O128": "H130 0.96, H129 1.00", "H129": "O128 1.00", "O131": "H133 0.97", "H132": "C82 1.32"}, "bader_charges_e": {"C82": -2.42, "Si85": 3.12, "O128": -1.29, "H129": 0.66, "O131": -1.26, "H132": 0.38}, "gap_eV": {"r²SCAN+rVV10": 1.12, "HSE06-D3(BJ)": 1.8}, "dipole_e_Å": -1.51, "other_bonds_since_the_reactants": "Si70–C82 parted"}, {"state": "intermediate 1", "is": "a minimum", "energy_eV": 0.24, "lengths_Å": {"Si85–O128": 3.66, "O131–H129": 1.77, "C82–H132": 1.09, "O128–H129": 0.99, "O131–H132": 3.07, "Si85–C82": 1.91}, "other_bonds_since_the_reactants": "Si89–O131 formed, and Si70–C82 parted"}, {"state": "intermediate 2", "is": "a minimum", "energy_eV": 0.18, "lengths_Å": {"Si85–O128": 3.48, "O131–H129": 1.91, "C82–H132": 1.09, "O128–H129": 0.98, "O131–H132": 3.97, "Si85–C82": 1.92}, "other_bonds_since_the_reactants": "Si89–O131 formed, and Si70–C82 parted"}, {"state": "saddle 2", "is": "a saddle", "energy_eV": 0.81, "lengths_Å": {"Si85–O128": 1.82, "O131–H129": 1.2, "C82–H132": 1.08, "O128–H129": 1.19, "O131–H132": 3.57, "Si85–C82": 2.23}, "angles_deg": {"H129–O128–Si85": 128, "C82–Si85–O128": 86, "O128–H129–O131": 175, "H132–O131–H129": 42, "O131–H132–C82": 128, "Si85–C82–H132": 100}, "imaginary_wavenumber_per_cm": 262, "bonded_neighbours_Å": {"C82": "H132 1.08, Si94 1.87, Si96 1.87, Si85 2.23", "Si85": "O125 1.65, O122 1.66, O120 1.69, O128 1.82, C82 2.23", "O128": "H130 0.97, H129 1.19, Si85 1.82", "H129": "O128 1.19, O131 1.20", "O131": "H133 0.96, H129 1.20, Si89 1.82", "H132": "C82 1.08"}, "bader_charges_e": {"C82": -1.9, "Si85": 3.1, "O128": -1.41, "H129": 0.68, "O131": -1.4, "H132": -0.02}, "gap_eV": {"r²SCAN+rVV10": 1.84, "HSE06-D3(BJ)": 2.45}, "dipole_e_Å": -1.03, "other_bonds_since_the_reactants": "Si89–O131 formed, and Si70–C82 parted"}, {"state": "the path's end", "is": "a minimum", "energy_eV": -3.9, "lengths_Å": {"Si85–O128": 1.64, "O131–H129": 0.97, "C82–H132": 1.08, "O128–H129": 2.15, "O131–H132": 2.35, "Si85–C82": 5.29}, "bonded_neighbours_Å": {"C82": "H132 1.08, Si94 1.85, Si96 1.85, Si70 1.88", "Si85": "O120 1.62, O122 1.63, O128 1.64, O125 1.64", "O128": "H130 0.96, Si85 1.64", "H129": "O131 0.97", "O131": "H129 0.97, H133 0.97", "H132": "C82 1.08"}, "bader_charges_e": {"C82": -2.12, "Si85": 3.22, "O128": -1.46, "H129": 0.63, "O131": -1.29, "H132": 0.05}, "gap_eV": {"r²SCAN+rVV10": 2.81, "HSE06-D3(BJ)": 3.42}, "dipole_e_Å": -0.77}, {"state": "the surface after the step", "is": "a minimum", "lengths_Å": {"C82–H132": 1.08}, "stiff_vibrations_per_cm": [2173, 2180, 3186], "bonded_neighbours_Å": {"C82": "H132 1.08, Si94 1.86, Si96 1.86, Si70 1.89", "H132": "C82 1.08"}, "bader_charges_e": {"C82": -2.11, "H132": 0.03}, "gap_eV": {"r²SCAN+rVV10": 2.79, "HSE06-D3(BJ)": 3.4}, "band_edges_from_the_vacuum_eV": {"r²SCAN+rVV10": {"highest_filled": -6.02, "lowest_empty": -3.24}, "HSE06-D3(BJ)": {"highest_filled": -6.41, "lowest_empty": -3.01}}, "dipole_e_Å": -0.98}, {"state": "the first leaving gas", "is": "a molecule of H₂O", "lengths_Å": {"O131–H129": 0.96}, "stiff_vibrations_per_cm": [1635, 3779, 3882], "bonded_neighbours_Å": {"H129": "O131 0.96", "O131": "H133 0.96, H129 0.96"}, "bader_charges_e": {"H129": 0.6, "O131": -1.23}, "homo_lumo_gap_eV": {"r²SCAN+rVV10": 7.2, "HSE06-D3(BJ)": 7.96}}, {"state": "the second leaving gas", "is": "a molecule of SiH₄O₄", "lengths_Å": {"Si85–O128": 1.63}, "stiff_vibrations_per_cm": [3851, 3856, 3860, 3864], "bonded_neighbours_Å": {"Si85": "O125 1.63, O122 1.63, O120 1.63, O128 1.63", "O128": "H130 0.96, Si85 1.63"}, "bader_charges_e": {"Si85": 3.23, "O128": -1.45}, "homo_lumo_gap_eV": {"r²SCAN+rVV10": 7.21, "HSE06-D3(BJ)": 7.93}}]}, "structures": {"about": "Positions in Å of the reacting groups and the atoms that hold them, with the vacuum along +z. The minima and saddles are r²SCAN+rVV10's. The slab is periodic in its plane, so two bonded atoms may be printed a cell apart.", "the path's start": "Si70 7.12 3.10 12.93; C82 7.04 2.95 15.05; Si85 7.33 3.53 16.89; Si89 10.68 6.14 15.26; Si94 5.17 3.01 15.28; Si96 8.02 1.37 15.28; O120 6.80 2.44 17.99; H121 5.85 2.35 18.09; O122 6.62 4.96 17.06; H124 6.51 5.40 17.96; O125 8.89 3.75 17.38; H127 9.31 2.99 17.80; O128 6.55 6.17 19.34; H129 7.53 6.31 19.38; H130 6.15 7.04 19.28; O131 9.22 6.02 19.10; H132 9.76 6.69 18.68; H133 9.21 5.28 18.47", "saddle 1": "Si70 7.10 3.08 12.48; C82 6.96 2.85 16.04; Si85 6.88 2.73 17.96; Si89 10.67 6.14 15.29; Si94 5.17 3.02 15.56; Si96 8.02 1.39 15.56; O120 6.29 1.29 18.47; H121 5.48 1.35 18.99; O122 5.93 3.85 18.62; H124 6.27 4.77 18.82; O125 8.46 2.78 18.46; H127 8.68 2.11 19.11; O128 7.04 6.23 18.96; H129 7.52 5.95 18.12; H130 6.52 7.00 18.72; O131 8.20 5.05 16.93; H132 7.59 3.97 16.37; H133 8.89 4.64 17.47", "saddle 2": "Si70 7.10 3.07 12.60; C82 7.02 2.93 15.57; Si85 7.13 3.27 17.76; Si89 10.72 6.27 15.46; Si94 5.16 3.03 15.42; Si96 8.04 1.37 15.47; O120 6.50 1.72 17.98; H121 5.63 1.75 18.39; O122 5.91 3.96 18.66; H124 6.01 4.89 18.89; O125 8.65 2.99 18.32; H127 8.76 2.08 18.60; O128 7.76 4.94 17.36; H129 8.88 5.27 17.20; H130 7.11 5.62 17.13; O131 9.99 5.71 17.02; H132 7.56 3.80 15.22; H133 10.26 6.28 17.75", "the path's end": "Si70 7.10 3.07 12.77; C82 7.03 2.95 14.64; Si85 5.62 3.07 19.74; Si89 10.69 6.17 15.29; Si94 5.29 3.05 15.26; Si96 7.99 1.49 15.27; O120 4.37 2.14 19.30; H121 4.22 2.00 18.36; O122 5.54 3.01 21.36; H124 6.17 3.54 21.85; O125 7.07 2.57 19.16; H127 7.30 1.65 19.30; O128 5.58 4.59 19.15; H129 7.14 5.07 17.74; H130 4.74 5.05 19.17; O131 7.87 4.63 17.29; H132 7.51 3.80 15.13; H133 7.93 3.80 17.78"}, "notes_on_the_results": {"doubts": ["It ends on a hexagonally stacked bilayer, which is one of this polytype's two sorts of terrace.", "By saddle 1, Si70–C82 parted too. The equation doesn't show that, and the energies include it."]}, "run_times": ["relaxations with the learned potential PET-MAD and D3(BJ), 2 runs (121 to 127 atoms): 88 to 562 s each on 8 vCPUs (AMD EPYC).", "r²SCAN+rVV10 relaxation in VASP, with the learned potential PET-MAD choosing the steps (121 atoms): 442 s on 16 vCPUs (AMD EPYC).", "r²SCAN+rVV10 single point in VASP, after a rough start in RPBE, 25 runs (121 to 133 atoms): 147 to 487 s each on 32 vCPUs (AMD EPYC, Intel Xeon).", "search for the lowest product with the learned potential PET-MAD and D3(BJ), 4 runs (124 to 133 atoms): 198 to 1,323 s each on 16 vCPUs (AMD EPYC).", "r²SCAN+rVV10 relaxation in VASP, with the learned potential PET-MAD choosing the steps, 18 runs (121 to 133 atoms): 149 to 886 s each on 32 vCPUs (AMD EPYC, Intel Xeon).", "r²SCAN+rVV10 relaxation of a molecule in VASP, with the learned potential PET-MAD choosing the steps, 4 runs (3 to 9 atoms): 71 to 365 s each on 8 vCPUs (AMD EPYC).", "r²SCAN+rVV10 single point of a molecule in VASP, after a rough start in RPBE, 4 runs (3 to 9 atoms): 90 to 159 s each on 8 vCPUs (AMD EPYC).", "search for the step's paths with the learned potential PET-MAD and D3(BJ) (133 atoms): 14,491 s on 16 vCPUs (AMD EPYC).", "starts for a second search with the learned potential PET-MAD and D3(BJ) (133 atoms): 438 s on 8 vCPUs (Intel Xeon).", "searches for saddles and their ends with a learned potential, and not DFT (133 atoms): 250 s on one shared H100.", "r²SCAN+rVV10 search for saddles and their ends in VASP, with the learned potential PET-MAD choosing the steps (133 atoms): 5,497 s on 32 vCPUs (AMD EPYC).", "first guesses at the step's saddles with the learned potential PET-MAD and D3(BJ) (130 atoms): 396 s on 16 vCPUs (AMD EPYC).", "relaxations with a learned potential, and not DFT (121 atoms): 25 s on one shared H100.", "checks of the proposed structures with the learned potential PET-MAD and D3(BJ) (130 atoms): 74 s on 8 vCPUs (AMD EPYC).", "rev-vdW-DF2 single point of a molecule in VASP, after a rough start in RPBE, 3 runs (3 to 9 atoms): 38 to 54 s each on 8 vCPUs (AMD EPYC, Intel Xeon).", "RPBE single point of a molecule in VASP, after a rough start in RPBE, 3 runs (3 to 9 atoms): 19 to 45 s each on 8 vCPUs (AMD EPYC, Intel Xeon).", "HSE06-D3(BJ) single point of a molecule in VASP, after a rough start in RPBE, 3 runs (3 to 9 atoms): 25 to 41 s each on 8 vCPUs (AMD EPYC, Intel Xeon).", "rev-vdW-DF2 single point in VASP, after a rough start in RPBE, 6 runs (121 to 133 atoms): 110 to 627 s each on 16 vCPUs (AMD EPYC, Intel Xeon).", "RPBE single point in VASP, after a rough start in RPBE, 6 runs (121 to 133 atoms): 96 to 618 s each on 16 vCPUs (AMD EPYC, Intel Xeon).", "HSE06-D3(BJ) single point in VASP, after a rough start in RPBE, 6 runs (121 to 133 atoms): 198 to 360 s each on 32 vCPUs (AMD EPYC, Intel Xeon).", "r²SCAN+rVV10 force constants by finite differences in VASP, 6 runs (121 to 133 atoms): 4,042 to 8,946 s each on 32 vCPUs (AMD EPYC, Intel Xeon).", "r²SCAN+rVV10 force constants by finite differences in VASP, 3 runs (3 to 9 atoms): 358 to 1,730 s each on 8 vCPUs (AMD EPYC, Intel Xeon).", "search for adsorbed complexes with the learned potential PET-MAD and D3(BJ), 2 runs (133 atoms): 1,959 to 2,147 s each on 16 vCPUs (AMD EPYC)."]}